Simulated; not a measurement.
{"formula": "Li2Mo4O13", "space_group": "P-1", "property": "orbital make-up of the electronic states", "method": {"name": "r²SCAN, with Löwdin's projections of the states", "program": "our DFT code", "known_error": "In our tests on 61 crystals, our DFT code and VASP agreed within 0.05 eV on a centre and 1 point on a share nine times in ten, but another choice of orbitals often changes a share by 10 to 60% of itself, and typically moves a centre by 0.1 eV, or by 0.3 for an early metal's d and 0.7 for a metal's p."}, "notes": ["Our DFT code projects the states on free atoms' orbitals, made orthogonal by Löwdin's method, and our own script averages over energy, so counts and shares are approximate.", "A shell's centre is the mean energy of the middle 80% of its filled states, over all its element's atoms, and its marks are the means around their 10% and 90% points. Its count includes its share of the bonds, so a formally empty shell has one too.", "What a shell has below the lowest energy that is counted, as in the 2s bands of N, O and F, is left out, so its count can be short.", "Energies are from the valence-band top, and states are counted down to −12 eV. A shell may have gaps between its marks, so its centre is a mean and needn't be a level. Weight in a distant band can pull a mark far out, and the centre too.", "The shares of the highest filled and the lowest empty state are means over any states that are degenerate with them. Those within 0.3 eV can differ, since a flatter band nearby can outweigh that state.", "The rest of the states lies in shells that aren't named, such as most elements' outer s, or in no orbital, as between the atoms. Most metals' empty p shells aren't projected on, so their neighbours' counts and shares take in part of that weight.", "The remaining notes are on the crystal's structure and ground state.", "The gap in r²SCAN is typically 20 to 30% too narrow, by our tests."], "values": {"filled_shells": {"Mo 4d": {"electrons_per_atom": 3.4, "centre_eV": -4.14, "lower_mark_eV": -5.8, "upper_mark_eV": -2.5}, "O 2p": {"electrons_per_atom": 4.7, "centre_eV": -2.55, "lower_mark_eV": -5.1, "upper_mark_eV": -0.6}}, "shares_within_0.3_eV_of_the_valence_band_top_percent": {"O 2p": 98, "Mo 4d": 1, "the rest": 1}, "shares_within_0.3_eV_of_the_conduction_band_bottom_percent": {"Mo 4d": 65, "O 2p": 31, "the rest": 4}, "shares_of_the_highest_filled_state_percent": {"O 2p": 98, "Mo 4d": 1, "the rest": 1}, "shares_of_the_lowest_empty_state_percent": {"Mo 4d": 66, "O 2p": 30, "the rest": 4}}, "structure": {"cell": {"a": 8.232, "b": 8.606, "c": 11.559, "alpha": 111.16, "beta": 94.79, "gamma": 95.72}, "sites": [["Li", "2i", 0.1966, 0.035, 0.3762], ["Li", "2i", 0.2011, 0.4808, 0.993], ["Li", "2i", 0.4033, 0.0083, 0.6266], ["Mo", "2i", 0.0832, 0.6732, 0.6387], ["Mo", "2i", 0.1271, 0.302, 0.6375], ["Mo", "2i", 0.1353, 0.8526, 0.034], ["Mo", "2i", 0.2695, 0.679, 0.3649], ["Mo", "2i", 0.4678, 0.1646, 0.9641], ["Mo", "2i", 0.4738, 0.6551, 0.6376], ["O", "1a", 0, 0, 0], ["O", "2i", 0.003, 0.3272, 0.005], ["O", "2i", 0.0504, 0.2161, 0.4164], ["O", "2i", 0.0592, 0.532, 0.3983], ["O", "2i", 0.0916, 0.813, 0.3866], ["O", "2i", 0.1097, 0.7641, 0.7967], ["O", "2i", 0.1601, 0.9359, 0.1934], ["O", "2i", 0.1606, 0.3768, 0.7958], ["O", "2i", 0.2403, 0.1376, 0.586], ["O", "2i", 0.2442, 0.4878, 0.6112], ["O", "2i", 0.2522, 0.5838, 0.2084], ["O", "2i", 0.283, 0.7619, 0.5921], ["O", "2i", 0.3147, 0.714, 0.0029], ["O", "2i", 0.3475, 1.0004, 0.0083], ["O", "2i", 0.3561, 0.3286, 0.0014], ["O", "2i", 0.3923, 0.194, 0.3817], ["O", "2i", 0.4109, 0.5358, 0.4159], ["O", "2i", 0.4112, 0.8566, 0.4044], ["O", "2i", 0.4374, 0.0777, 0.8037], ["O", "2i", 0.4835, 0.7125, 0.7946]], "relaxed_in": "r²SCAN", "starting_structure": "a calculated one from the Materials Project"}, "ground_state": {"method": "r²SCAN", "program": "our DFT code", "energy_above_hull_meV_per_atom": 9, "magnetic_order": "none"}, "run_times": {"this_property": ["Our DFT code, r²SCAN single point with density of states (57 atoms, 36 k-points, 294-point k-mesh for the density of states): 8.7 min on 16 vCPUs (Intel Xeon)."]}}